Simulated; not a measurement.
{"formula": "Sr5Ni2Zn5", "space_group": "C2/m", "property": "plasma frequency and Fermi velocity", "method": {"name": "r²SCAN", "program": "The DFT code and BoltzTraP2 26.3.1", "known_error": "In our tests on 28 metals, its plasma frequencies missed the measured ones by 13% in the median and were mostly too high, most of all in the magnets Fe and FeSn, at 1.7 and 2.6 times the measured."}, "notes": ["BoltzTraP2 interpolated the bands from 1397 irreducible k-points. The sums over the Fermi surface are at 300 K, without spin–orbit coupling. The plasma frequency is Drude's, unscreened. All electrons are taken to have one mean free path λ, which isn't calculated. Correlations that make electrons heavier are left out."], "structure": {"cell": {"a": 16.327, "b": 4.203, "c": 12.005, "beta": 128.87}, "sites": [["Sr", "2a", 0, 0, 0], ["Sr", "4i", 0.3078, 0, 0.4228], ["Sr", "4i", 0.3826, 0, 0.1836], ["Ni", "4i", 0.3884, 0, 0.7394], ["Zn", "2c", 0, 0, 0.5], ["Zn", "4i", 0.0719, 0, 0.3167], ["Zn", "4i", 0.297, 0, 0.8384]], "relaxed_in": "r²SCAN", "starting_structure": "a calculated one from the Alexandria database"}, "values": {"plasma_frequency_eV": 3.26, "rms_fermi_velocity_1e5_m_per_s": 3.95, "resistivity_times_mean_free_path_1e-16_ohm_m2": 21.0, "lowest_plasma_frequency_eV": 2.96, "highest_plasma_frequency_eV": 3.49, "resistivity_times_mean_free_path_along_best_axis_1e-16_ohm_m2": 18.2, "resistivity_times_mean_free_path_along_worst_axis_1e-16_ohm_m2": 24.6}, "ground_state": {"method": "r²SCAN", "program": "dft", "energy_above_hull_meV_per_atom": 67, "magnetic_order": "none"}, "notes_on_the_results": {"notes": ["The plasma frequency is 3.49 eV along b, 3.30 at 3° from the normal to the bc plane and 2.96 at 3° from c, with a root mean square of 3.26. On their own k-mesh, these sums have 0.69 states per eV and atom at the Fermi level.", "The resistivity times λ is 18.2 × 10⁻¹⁶ Ω m² along b, 21.1 at 16° from a and 24.6 at 16° from the normal to the ab plane, with a harmonic mean of 21.0."]}, "run_times": {"this_property": ["r²SCAN single point with band energies, 7 runs (12 atoms, 144 k-points): from 16 s (bands at 320 k-points) to 81 s (bands at 1,397 k-points) on 16 vCPUs, summing to 3.3 min.", "BoltzTraP2, band interpolation and Boltzmann transport, 4 runs (12 atoms, 7 bands): from 4 s (69 irreducible k-points) to 9 s (1,397 irreducible k-points) on 4 vCPUs (AMD EPYC), summing to 21 s.", "Together these used 55 vCPU-minutes."]}}